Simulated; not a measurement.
{"formula": "BaPd2Al2", "space_group": "I4/mmm", "property": "optical response and colour of a metal", "method": {"name": "r²SCAN", "program": "dft", "known_error": "In our tests on 21 metals, its reflectance near 633 nm missed the measured one by 4 percentage points in the median, but by 19 to 28 in copper, TiN and AuAl₂, and in an earlier test by 38 in VN."}, "notes": ["The spectrum is that of independent particles, without local fields or spin–orbit coupling. The free electrons' damping isn't calculated, but taken as 0.1 eV. The transitions between bands are smeared by 0.1 eV, and their lifetimes, which would smooth peaks and dips, are left out.", "A reflectance is a flat surface's at normal incidence, and the colour is that of its mirror reflection in daylight. They and ε are means over polarisations. The film is free-standing and has that mean ε, and the sunlight is AM1.5G. The sphere is far smaller than the wavelength, and a value for a range is a mean over photon energy.", "The lowest plasmon is taken as the first energy at which ε₁ rises through zero with an ε₂ under 2, or under 5 if that zero is sharp. The strongest peak of energy loss can lie far higher. Over 8 eV ε₁ often grazes zero, so the plasmon can be many eV wide, and another zero could have counted. Its energy hasn't been tested against measurement."], "structure": {"cell": {"a": 4.24, "c": 12.21}, "sites": [["Ba", "2a", 0, 0, 0], ["Pd", "4e", 0, 0, 0.3631], ["Al", "4d", 0, 0.5, 0.25]], "relaxed_in": "r²SCAN", "starting_structure": "a calculated one from the Alexandria database"}, "values": {"unscreened_plasma_energy_of_free_electrons_eV": 5.28, "least_unscreened_plasma_energy_over_polarisations_eV": 3.4, "polarisation_of_plasmon_and_onset": "across c", "lowest_plasmon_eV": 10.38, "interband_onset_eV": null, "reflectance_percent": {"450 nm": 60, "550 nm": 73, "633 nm": 75, "650 nm": 75}, "permittivity_at_633_nm": {"ε1": -14, "ε2": 11}, "interband_ε2": {"0.5 eV": 62, "0.75 eV": 43, "1 eV": 33, "1.25 eV": 33, "1.5 eV": 25, "2 eV": 10, "3 eV": 4.0, "5 eV": 3.7}, "plasmonic_quality_−ε1/ε2_at_633_nm": 1.3, "colour_CIELAB": {"L*": 88, "a*": -3, "b*": 11, "C*": 12}, "sunlight_absorbed_by_an_opaque_piece_percent": 29, "daylight_through_a_10_nm_film_percent": 39, "width_of_hyperbolic_range_eV": 0.0, "absorption_of_a_small_sphere_in_water_um2_per_um3": {"400 to 700 nm": 35, "700 to 1350 nm": 3.4}, "mean_interband_ε2_from_800_to_2500_nm": 37}, "ground_state": {"method": "r²SCAN", "program": "dft", "energy_above_hull_meV_per_atom": 64, "magnetic_order": "none"}, "notes_on_the_results": {"notes": ["The free electrons' plasma energy is 5.28 eV (6.0 across c and 3.4 along c). The plasmon is given for light polarised across c, where the crystal conducts best. That polarisation's ε₁ first rises through zero at 7.09 eV, but with an ε₂ of 2.3 that is too damped to count as a plasmon. With such a loss a zero counts only if its width is under a fifth of its energy, and this one's width is 2.06 eV. The lowest zero that is sharp, or has little loss, is the plasmon at 10.38 eV. By axis, the lowest plasmons are: none under 8 eV (a zero at 7.09 eV is too damped) across c and 7.15 eV (a zero at 0.56 eV is too damped) along c.", "Up to 8 eV, the mean ε₂ of the transitions between bands has a local peak of 6.9 at 3.7 eV. For light polarised across c, the ε₂ of the transitions between bands is already over 1 at 0.3 eV, the lowest energy that is looked at, so no onset is given. A clear window, in which it stays under 1 just above the plasmon, is looked for only where the plasmon lies under 5 eV.", "Between 0.5 and 5 eV, a small sphere of it in water absorbs with its most prominent peak at 2.91 eV, where its cross-section for each volume is 75 μm² per μm³ and ε is −3.0 + 4.0i. By 5 eV that cross-section has risen further, to 98. The sphere's plasmon needs ε₁ near −3.5 and a small ε₂.", "From 5.20 eV to 6.08 eV, ε₁ is negative for one polarisation and positive for another, and that is the widest of several such stretches. But to count as hyperbolic it has to be larger in size than ε₂ in both, and no such range is 0.05 eV wide. Within that stretch it comes nearest at 5.76 eV, where ε is −0.84 + 3.3i across c and 0.38 + 3.9i along c."]}, "run_times": {"this_property": ["r²SCAN single point with independent-particle optics (5 atoms, 576 k-points, 76 bands, k·p interpolation between the k-points): 33 s on 4 vCPUs (AMD EPYC)."]}}